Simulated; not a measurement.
{"series": "The hops that limit the travel of guests with a vacancy of Si in 3C-SiC, at the charge +1", "what_changes": "the guest", "about": "These values are gathered from the members' own records, and the series may have further members that aren't given here. A pair of members is compared in the methods that have both. The methods disagree on it if two put it in opposite orders, each by more than any stated margin, and it's otherwise too close to tell if one is within that margin. Signs are counted likewise. A percentage is null where the mean size is within the margin. Agreement between methods doesn't show that they're right.", "quantities": [{"quantity": "the migration volume, in Å³", "methods_and_checks": ["Plane-wave PAW DFT, from supercells' stresses, with each method on its own lattice. This kind missed its check against measurements. The main methods missed five measured migration volumes, all small, by 93% of their mean size on average. Only one was in a host with a gap, germanium, where r²SCAN has the right sign but over twice the size. No saddle's anisotropy was checked. A migration volume can depend on the supercell's size, mostly in oxides and Ge. In r²SCAN a larger supercell changed 13 of 77 migration volumes by over 10% and 0.5 Å³, with a median of 19% among those. Ten of them were among the 32 in oxides, and two among the five in Ge."], "members": [{"member": "S on a site of Si paired with a vacancy of Si", "note": "The atom that moves most is Si."}, {"member": "Sb on a site of Si paired with a vacancy of Si", "note": "The atom that moves most is Si.", "r²SCAN": 11.4, "HSE06": 11.7, "PBEsol": 9.9}, {"member": "Se on a site of Si paired with a vacancy of Si", "note": "The atom that moves most is Si.", "r²SCAN": 10.4, "HSE06": 10.6, "DD-r²SCAN": 10.8}, {"member": "Sn on a site of Si paired with a vacancy of Si", "note": "The atom that moves most is Si.", "r²SCAN": 12.7, "HSE06": 13.0, "DD-r²SCAN": 13.0}, {"member": "Te on a site of Si paired with a vacancy of Si", "note": "The atom that moves most is Si.", "r²SCAN": 12.6, "HSE06": 13.1, "DD-r²SCAN": 13.2}]}]}